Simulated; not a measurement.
{"material": "amorphous Si₅₀N₃₅H₁₅ at 2.273 g/cm³", "nominal_atomic_percent": {"H": 15.0, "N": 35.0, "Si": 50.0}, "how_its_cells_were_made": "Learned potentials (NEPs) cooled 6 melts of about 112 atoms (starting temperature 3500 to 3900 K) at 7.7 to 120 K/ps, at the stated density. Of several coolings of each, the amorphous one of lowest energy was annealed by the learned potential PET-MAD. The amorphous ones were 6 from NEP89. VASP, in r²SCAN+rVV10 without spin, then relaxed each glass's atoms at 0 K. Springs hindered gas molecules from forming while it was hot. The density is an input. So fast a quench leaves far more dangling bonds than a real film has, and the composition may really crystallise or unmix.", "cell": "Number 1 of 6. One cell's values scatter about the glass's.", "atoms_in_the_cell": {"H": 17, "N": 39, "Si": 56}, "structure": {"method": "A learned potential's quench, last relaxed in r²SCAN+rVV10 by our DFT code.", "cubic_cell_side_angstrom": 11.599, "positions_angstrom": {"H": [[0.24, 3.06, 1.25], [4.15, 6.76, 2.35], [5.14, 3.89, 8.05], [9.9, 4.13, 3.25], [7.14, 3.69, 3.17], [10.97, 2.68, 4.12], [7.93, 5.47, 3.63], [2.94, 1.49, 0.09], [0.98, 7.65, 7.69], [0.42, 9.38, 10.78], [2.64, 2.36, 4.36], [7.14, 0.91, 3.02], [3.21, 7.2, 10.47], [7.58, 3.77, 1.27], [5.46, 9.76, 3.92], [10.19, 4.79, 10.42], [6.82, 7.59, 4.16]], "N": [[0.52, 8.31, 3.4], [10.5, 9.29, 5.56], [8.52, 6.57, 5.86], [4.81, 11.32, 1.97], [1.55, 0.37, 9.66], [9.27, 5.77, 1.38], [4.96, 5.12, 3.8], [4.09, 1.42, 9.3], [6.45, 3.75, 5.74], [2.33, 2.97, 7.92], [8.71, 10.84, 2.06], [9.95, 8.34, 9.65], [9.35, 7.69, 3.36], [0.58, 6.81, 10.19], [1.81, 9.62, 5.55], [10.9, 7.83, 0.93], [6.52, 6.21, 1.55], [4.93, 8.66, 0.98], [3.54, 10.59, 11.02], [3.64, 4.71, 6.15], [2.41, 6.7, 4.57], [0.96, 4.24, 5.42], [2.53, 4.74, 10.57], [3.17, 9.05, 3.07], [9.69, 4.09, 6.06], [3.58, 11.54, 4.47], [0.31, 5.71, 2.73], [11.15, 6.53, 5.24], [2.07, 7.28, 1.03], [1.32, 5.14, 8.1], [10.35, 6.24, 7.95], [2.53, 0.08, 7.2], [5.15, 2.16, 3.59], [0.32, 2.9, 9.89], [4.32, 1.99, 6.35], [4.38, 4.34, 1.1], [0.27, 10.02, 7.96], [11.1, 3.68, 0.93], [8.04, 8.38, 0.79]], "Si": [[7.71, 5.35, 10.02], [2.06, 4.29, 6.79], [10.71, 8.01, 4.4], [3.31, 1.57, 7.72], [8.76, 1.97, 10.48], [0.06, 1.23, 9.34], [5.74, 1.19, 2.24], [3.51, 8.01, 1.72], [7.78, 5.16, 0.8], [6.72, 10.95, 10.8], [8.48, 10.15, 0.57], [10.6, 3.45, 10.9], [5.38, 9.98, 6.48], [3.05, 0.61, 10.5], [6.4, 7.66, 0.56], [10.54, 4.8, 2.11], [8.09, 3.26, 6.42], [5.65, 6.36, 10.3], [3.17, 10.7, 5.93], [0.4, 6.52, 8.44], [5.97, 3.68, 4.06], [4.26, 10.41, 3.35], [9.08, 6.97, 8.9], [11.13, 3.14, 5.52], [5.89, 10.03, 8.77], [10.2, 9.85, 8.67], [8.8, 1.12, 5.69], [9.88, 11.5, 10.34], [7.37, 10.87, 5.55], [4.24, 4.49, 11.02], [9.02, 9.55, 6.58], [3.99, 5.99, 5.04], [4.9, 10.36, 0.48], [8.29, 11.44, 3.52], [1.63, 3.89, 9.28], [1.77, 10.72, 8.5], [11.23, 8.12, 10.83], [11.07, 1.03, 6.7], [0.22, 10.24, 6.2], [5.3, 2.59, 9.94], [8.09, 6.81, 4.2], [6.64, 1.57, 11.59], [7.74, 7.6, 7.04], [5.38, 7.62, 6.48], [4.93, 7.87, 8.78], [5.07, 5.42, 2.1], [0.58, 7.29, 1.98], [4.94, 3.61, 6.62], [7.49, 3.2, 8.89], [3.62, 9.66, 9.47], [9.98, 5.8, 6.3], [9.33, 7.49, 1.61], [3.88, 1.62, 4.67], [2.09, 6.42, 10.98], [2.01, 8.45, 4.25], [0.85, 5.72, 4.45]]}}, "density": {"method": "It's an input.", "g_per_cm3": 2.27}, "pressure": {"method": "The static pressure at that density, in r²SCAN+rVV10 by our DFT code.", "known_error": "It was within 1.5 GPa of VASP's in 19 films. It depends on the quench, and isn't a prediction of a deposited film's stress.", "gpa": -4.5}, "thermal_conductivity": {"method": "Calculated by the harmonic theory of Allen and Feldman, in r²SCAN+rVV10 without spin, by our plane-wave PAW DFT code. That relaxed the cell's atoms again at its volume, to 0.003 eV/Å, and found its force constants by perturbation theory, at 500 eV and the k-point (¼, ¼, ¼). They were interpolated to 4×4×4 wavevectors, with the long-ranged forces of the Born charges. A mode's diffusivity sums its couplings to the others by the heat flux, and we gave that sum's delta function a Gaussian's standard deviation of 1.4 meV, which is four spacings of the lower half of the modes. The modes have Bose–Einstein statistics, and the structure is frozen at every temperature. Anharmonicity, the long free paths of sound waves, any electrons' heat and a film's interfaces are left out.", "known_error": "It failed its check, and can read far too low. For 17 films of silicon nitride, silicon and carbon at room temperature, it gave a median 0.7 of the measured value, and 0.4 to 1.0 for eight in ten. It told them apart no better than one constant does. Hydrogenated silicon came out at a third of the measured value, and a bulk diamond-like carbon at under a tenth. Three carbon films read 0.8 to 1.5 at room temperature, and 0.4 to 0.9 at 100 K.", "cautions": ["Some of these results are doubtful; see the notes after them."], "at_300_k_w_per_m_k": 0.832, "along_x_y_and_z_at_300_k_w_per_m_k": [0.824, 0.741, 0.93], "by_temperature_w_per_m_k": {"100 K": 0.393, "150 K": 0.569, "200 K": 0.689, "250 K": 0.772, "300 K": 0.832, "400 K": 0.91, "500 K": 0.956, "600 K": 0.984}, "notes_on_the_results": {"cautions": ["In this cell, halving or doubling the Gaussian changes the value at 100 K by 14%."]}}, "dielectric_response": {"method": "Perturbation theory in r²SCAN+rVV10 by our DFT code, on a shifted 2×2×2 mesh, with the ions' part from the harmonic modes at Γ. One soft mode can dominate that part in a cell.", "known_error": "These weren't checked against measurements, and defect levels in a quenched cell's gap can inflate them. In 16 cells the electronic constant was a median 7% above that of a method in VASP, and the static one 11%.", "electronic_dielectric_constant": 6.03, "static_dielectric_constant": 9.12, "mean_born_charges_e": {"H": -0.54, "N": -2.81, "Si": 2.12}}, "run_times": ["r²SCAN+rVV10 relaxation, perturbation theory with a field and Allen–Feldman sums in our DFT code (112 atoms): 877 s on 16 vCPUs (AMD EPYC)."]}